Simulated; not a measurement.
{"formula": "V3Ir", "space_group": "Pm-3n", "property": "phonon spectrum", "method": {"name": "harmonic phonons by finite displacements in r²SCAN", "program": "The DFT code for the forces and phonopy 4.13 for the interpolation, with our own scripts for the force constants and sums", "known_error": "In our tests on crystals that r²SCAN makes metals without moments, the entropy at 298 K was typically 2% from the measured one and at worst 13% too low (13 crystals), the highest optical frequency at Γ, without any longitudinal shift, typically 4% and at worst 14% (14), and the zone's boundary wasn't tested."}, "notes": ["The force constants are from frozen waves at 6 distinct wavevectors, on a superlattice that is at least 16 Å across.", "The electrons are smeared by 0.15 eV, which weakens any anomaly that comes from the Fermi surface.", "The sums over the modes are given whether or not the crystal survives to each temperature, and leave out anharmonicity, thermal expansion and the electrons' part.", "The k-points can move a metal's low modes far: in our tests a denser mesh raised one by half in one metal, and made a large imaginary one real in another.", "An instability that the Fermi surface causes between the calculated wavevectors could be missed, as could a weak one to a uniform strain.", "The Debye temperature is that of a Debye spectrum with the same mean frequency, and can lie far from the usual one, which rests on the sound waves.", "The dispersion's lines are in the reciprocal axes of the conventional cell, and run from Γ up to the wave that doubles the primitive cell. A point with * is interpolated, which is least sure for the lowest branches, and can make a real mode imaginary.", "The values leave out spin–orbit coupling."], "caution": "The crystal's structure or ground state is in some doubt; see the notes after the results.", "values": {"has_imaginary_modes": false, "highest_frequency_cm-1": 350, "optical_frequencies_at_gamma_cm-1": [139, 139, 139, 171, 171, 171, 212, 212, 212, 249, 249, 249, 292, 292, 292, 295, 295, 295, 336, 336, 343], "frequencies_at_zone_boundary_cm-1": {"X": [98, 98, 104, 104, 144, 144, 168, 168, 196, 196, 240, 240, 243, 243, 258, 258, 266, 266, 275, 275, 315, 315, 342, 342], "M": [115, 115, 126, 135, 153, 155, 169, 189, 209, 213, 213, 239, 239, 250, 250, 257, 257, 262, 269, 293, 293, 308, 308, 350], "R": [141, 141, 141, 141, 141, 141, 207, 207, 207, 207, 207, 207, 226, 226, 226, 226, 286, 286, 286, 286, 286, 286, 310, 310]}, "dispersion_cm-1": {"(ζ, 0, 0)": {"ζ = 0": [0, 0, 0, 139, 139, 139, 171, 171, 171, 212, 212, 212, 249, 249, 249, 292, 292, 292, 295, 295, 295, 336, 336, 343], "ζ = 1/8*": [28, 28, 57, 137, 137, 139, 171, 171, 178, 209, 209, 213, 247, 247, 251, 284, 284, 288, 294, 303, 303, 323, 336, 342], "ζ = 1/4*": [55, 55, 105, 130, 130, 140, 170, 170, 201, 204, 204, 220, 242, 242, 257, 275, 275, 278, 290, 294, 310, 310, 338, 343], "ζ = 3/8*": [80, 80, 118, 118, 135, 143, 169, 169, 198, 198, 225, 237, 240, 240, 262, 266, 268, 268, 272, 284, 314, 314, 340, 344], "ζ = 1/2": [98, 98, 104, 104, 144, 144, 168, 168, 196, 196, 240, 240, 243, 243, 258, 258, 266, 266, 275, 275, 315, 315, 342, 342]}, "(ζ, ζ, 0)": {"ζ = 0": [0, 0, 0, 139, 139, 139, 171, 171, 171, 212, 212, 212, 249, 249, 249, 292, 292, 292, 295, 295, 295, 336, 336, 343], "ζ = 1/8*": [40, 48, 75, 135, 135, 139, 170, 178, 179, 207, 211, 212, 244, 247, 250, 278, 279, 291, 297, 302, 304, 322, 327, 341], "ζ = 1/4": [76, 90, 125, 128, 130, 143, 169, 199, 199, 203, 210, 219, 231, 242, 250, 262, 266, 284, 289, 300, 303, 303, 309, 344], "ζ = 3/8*": [103, 117, 119, 131, 149, 150, 169, 192, 209, 212, 218, 236, 239, 243, 244, 253, 266, 266, 270, 294, 294, 305, 309, 348], "ζ = 1/2": [115, 115, 126, 135, 153, 155, 169, 189, 209, 213, 213, 239, 239, 250, 250, 257, 257, 262, 269, 293, 293, 308, 308, 350]}, "(ζ, ζ, ζ)": {"ζ = 0": [0, 0, 0, 139, 139, 139, 171, 171, 171, 212, 212, 212, 249, 249, 249, 292, 292, 292, 295, 295, 295, 336, 336, 343], "ζ = 1/8*": [55, 55, 87, 132, 138, 138, 177, 179, 179, 209, 209, 211, 244, 244, 248, 275, 275, 294, 299, 302, 302, 323, 323, 332], "ζ = 1/4*": [103, 103, 128, 137, 138, 138, 192, 203, 203, 205, 205, 230, 232, 232, 236, 256, 256, 289, 289, 297, 301, 303, 303, 310], "ζ = 3/8*": [132, 132, 136, 141, 141, 146, 199, 199, 199, 215, 217, 217, 233, 233, 236, 236, 268, 274, 274, 292, 295, 295, 305, 306], "ζ = 1/2": [141, 141, 141, 141, 141, 141, 207, 207, 207, 207, 207, 207, 226, 226, 226, 226, 286, 286, 286, 286, 286, 286, 310, 310]}}, "density_of_states": {"bin_width_cm-1": 20, "percent_of_modes": [0, 0, 0, 1, 2, 5, 10, 7, 4, 6, 11, 10, 11, 9, 9, 11, 3, 2]}, "mean_frequency_cm-1": 221, "mean_frequency_by_element_cm-1": {"V": 248, "Ir": 140}, "debye_temperature_of_the_mean_frequency_K": 424, "widest_gap_cm-1": 13, "branch_groups": [{"branches": 6, "range_cm-1": [0, 155], "kinetic_energy_percent": {"Ir": 86, "V": 14}}, {"branches": 18, "range_cm-1": [168, 350], "kinetic_energy_percent": {"V": 95}}], "zero_point_energy_meV_per_atom": 41.1, "vibrational_free_energy_meV_per_atom": {"50 K": 41, "100 K": 39, "200 K": 27, "298 K": 4, "600 K": -106, "1000 K": -311}, "vibrational_entropy_J_per_K_mol_atoms": {"50 K": 1.2, "100 K": 6.2, "200 K": 17.6, "298 K": 26.1, "600 K": 42.6, "1000 K": 55.2}, "isochoric_heat_capacity_J_per_K_mol_atoms": {"50 K": 3.4, "100 K": 11.9, "200 K": 20.1, "298 K": 22.5, "600 K": 24.3, "1000 K": 24.7}, "isochoric_specific_heat_at_298_K_J_per_g_K": 0.261, "mean_on_site_force_constant_N_per_m": {"V": 193, "Ir": 243}, "rms_displacement_along_one_axis_at_298_K_Å": {"V": 0.058, "Ir": 0.051}, "rms_displacement_along_one_axis_at_0_K_Å": {"V": 0.038, "Ir": 0.026}}, "measured": ["Measured: Debye temperature 445 K (A15).", "Measured: Debye temperature 460 K (A15)."], "structure": {"cell": {"a": 4.756}, "sites": [["V", "6c", 0.25, 0, 0.5], ["Ir", "2a", 0, 0, 0]], "relaxed_in": "r²SCAN", "starting_structure": "a measured one from the Crystallography Open Database"}, "ground_state": {"method": "r²SCAN", "program": "dft", "energy_above_hull_meV_per_atom": 0, "magnetic_order": "none"}, "notes_on_the_results": {"notes": ["The zone's boundary is listed only where a wave doubles the cell. The softest mode there has 73% of its kinetic energy on Ir and 27% on V, and moves the atoms mostly across the wavevector. Ir moves furthest.", "The remaining notes are on the crystal's structure and ground state.", "Learned potentials relaxed some other structures of this formula and put them higher, and DFT didn't calculate them, so one may still be lower."]}, "run_times": {"this_property": ["r²SCAN single point (8 atoms, 864 k-points): 4 s on 4 vCPUs (AMD EPYC).", "r²SCAN single point, 15 runs: from 30 s (8 atoms, 864 k-points) to 1.9 min (32 atoms, 216 k-points) on 16 vCPUs (AMD EPYC), summing to 19 min.", "phonopy, phonon spectrum and thermal properties from given force constants (8 atoms): 1 s on 4 vCPUs (Intel Xeon).", "phonopy, phonon density of states from given force constants (8 atoms): 2 s on 4 vCPUs (Intel Xeon).", "phonopy, phonon dispersion from given force constants (8 atoms): 2 s on 4 vCPUs (Intel Xeon).", "Together these used 5.2 vCPU-hours."]}}